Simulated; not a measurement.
{"formula": "Cd2Fe3O8", "space_group": "C2", "property": "orbital make-up of the electronic states", "method": {"name": "r²SCAN+U (U = 2.5 eV on Fe), with Löwdin's projections of the states", "program": "our DFT code", "known_error": "In our tests on eleven compounds of Cr to Ni, VASP's U, which acts on other orbitals than our DFT code's, gave the d states 1 to 9 points more of the valence edge, in one made the lowest empty state another band's, and moved the d states' centre up by up to 0.4 eV and the anion's p down by up to 0.6 in the five where those were compared, while another choice of orbitals often changes a share by 10 to 60% of itself."}, "notes": ["Our DFT code projects the states on free atoms' orbitals, made orthogonal by Löwdin's method, and our own script averages over energy, so counts and shares are approximate.", "A shell's centre is the mean energy of the middle 80% of its filled states, over all its element's atoms, and its marks are the means around their 10% and 90% points. Its count includes its share of the bonds, so a formally empty shell has one too.", "What a shell has below the lowest energy that is counted, as in the 2s bands of N, O and F, is left out, so its count can be short.", "In our tests against measurement (in arXiv:1505.05245 and arXiv:2007.11150), r²SCAN put the d states of Zn and Cd 1.6 to 3.2 eV too high.", "Energies are from the valence-band top, and states are counted down to −12 eV, or −17 for Cd 4d. A shell may have gaps between its marks, so its centre is a mean and needn't be a level. Weight in a distant band can pull a mark far out, and the centre too.", "The U lowers the filled states of the shell that it acts on and raises the empty ones, so these figures depend on its size.", "The shares of the highest filled and the lowest empty state are means over any states that are degenerate with them. Those within 0.3 eV can differ, since a flatter band nearby can outweigh that state.", "The rest of the states lies in shells that aren't named, such as most elements' outer s, or in no orbital, as between the atoms. Most metals' empty p shells aren't projected on, so their neighbours' counts and shares take in part of that weight.", "The remaining notes are on the crystal's structure and ground state.", "In our tests on oxides, the gap in r²SCAN with a U missed measured ones by 0.5 eV on average, and was about as often too wide as too narrow.", "r²SCAN+U can choose the wrong magnetic order, or give one to a crystal that really has none.", "With a U, an order of the d orbitals can distort a crystal far more than it really does."], "caution": "The crystal's structure or ground state is in some doubt; see the notes after the results.", "structure": {"cell": {"a": 10.69, "b": 5.983, "c": 4.976, "beta": 108.67}, "sites": [["Cd", "4c", 0.2209, 0, 0.6589], ["Fe", "2a", 0, 0.2359, 0], ["Fe", "2a", 0, 0.7628, 0], ["Fe", "2b", 0, 0.5042, 0.5], ["O", "4c", 0.0965, 0.5153, 0.8928], ["O", "4c", 0.1043, 0.2868, 0.4072], ["O", "4c", 0.1078, 0.7144, 0.4098], ["O", "4c", 0.1103, 0.9851, 0.9644]], "relaxed_in": "r²SCAN+U (U = 2.5 eV on Fe)", "starting_structure": "a guess, made by putting other elements into another crystal's structure, and relaxing or resizing it with learned potentials"}, "values": {"filled_shells": {"Cd 4d": {"electrons_per_atom": 9.9, "centre_eV": -6.79, "lower_mark_eV": -7.4, "upper_mark_eV": -4.9}, "Fe 3d": {"electrons_per_atom": 5.6, "centre_eV": -5.8, "lower_mark_eV": -7.5, "upper_mark_eV": -2.2}, "O 2p": {"electrons_per_atom": 5.0, "centre_eV": -3.01, "lower_mark_eV": -6.3, "upper_mark_eV": -0.8}}, "shares_within_0.3_eV_of_the_valence_band_top_percent": {"O 2p": 75, "Fe 3d": 21, "Cd 4d": 2, "the rest": 3}, "shares_within_0.3_eV_of_the_conduction_band_bottom_percent": {"O 2p": 64, "Fe 3d": 29, "Cd 4d": 1, "the rest": 6}, "shares_of_the_highest_filled_state_percent": {"O 2p": 75, "Fe 3d": 21, "Cd 4d": 2, "the rest": 3}, "shares_of_the_lowest_empty_state_percent": {"O 2p": 60, "Fe 3d": 30, "Cd 4d": 1, "the rest": 8}, "other_spins_edge_below_the_valence_band_top_eV": 0.02, "other_spins_edge_above_the_conduction_band_bottom_eV": 1.01, "top_and_bottom_have_opposite_spins": false}, "ground_state": {"method": "r²SCAN+U", "program": "our DFT code", "energy_above_hull_meV_per_atom": 86, "magnetic_order": "ferrimagnetic", "kind_of_order_is_decided_in_this_method": false}, "notes_on_the_results": {"notes": ["The remaining notes are on the crystal's structure and ground state.", "The crystal's relaxation began in space group C2/m with 13 atoms in the primitive cell, and didn't keep that symmetry.", "The magnetic order is undecided, since most of the net moment is that of Fe spins, alone or in chains or layers, on which the other spins' couplings largely cancel, and no order was obtained that differs only in that these alternate.", "Against the structure on which the magnetic orders were first compared, the lowest one's relaxation shifts atoms by up to 0.09 Å.", "The electrons with a U may settle in several states, and this is the lowest that a search found in this cell."]}, "run_times": {"this_property": ["Our DFT code, r²SCAN+U single point with density of states (13 atoms, 6×6×6 k-mesh, 1,452-point k-mesh for the density of states, spin-polarised): 2.1 min on 16 vCPUs (Intel Xeon)."]}}